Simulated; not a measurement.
{"formula": "Li2CaHfF8", "space_group": "I-4", "property": "large polarons", "method": {"name": "r²SCAN, by Fröhlich's model and Feynman's solution of it, from the band masses, the Born charges and the vibrations at Γ", "program": "our DFT code", "known_error": "In our tests on six simple semiconductors and halides, the electrons' coupling lay within 20% of the value that follows from measurements in five (listed by Devreese, arXiv:cond-mat/0004497) and was half of it in CuCl (whose measured phonon we took from memory), and holes, edges of d or f bands and compounds of Pb, Bi or Po weren't tested."}, "notes": ["Spin–orbit coupling is left out. Where an edge is made of the levels of Hf, other than s levels, it can change that carrier's mass severalfold, and the other values change with the mass.", "Masses are in electron masses, at the polar phonons' energy from each band edge, and α is the Fröhlich coupling. The model leaves out short-range forces, which can trap a carrier whatever its α.", "Here k is in the reciprocal vectors of the cell that is given.", "The remaining notes are on the crystal's structure and ground state.", "The gap of a halide in r²SCAN is typically 25 to 35% too narrow, by our tests."], "caution": "Some of these results are doubtful; see the notes after them.", "values": {"electron_frohlich_coupling": 27.0, "electron_polaron_binding_meV": null, "electron_polaron_mass_m_e": null, "hole_frohlich_coupling": 15.6, "hole_polaron_binding_meV": null, "hole_polaron_mass_m_e": null, "mean_longitudinal_polar_phonon_meV": 59}, "structure": {"cell": {"a": 5.089, "c": 10.495}, "sites": [["Li", "2a", 0, 0, 0], ["Li", "2c", 0, 0.5, 0.25], ["Ca", "2b", 0, 0, 0.5], ["Hf", "2d", 0, 0.5, 0.75], ["F", "8g", 0.1468, 0.2874, 0.9112], ["F", "8g", 0.1843, 0.7856, 0.3203]], "relaxed_in": "r²SCAN", "starting_structure": "a measured one from the Crystallography Open Database"}, "ground_state": {"method": "r²SCAN", "program": "our DFT code", "energy_above_hull_meV_per_atom": 0, "magnetic_order": "none"}, "repeats": [{"of": "large polarons", "report": ["Where the record gives no value, any figure that this repeat has for it isn't a value either.", "Large polarons: repeated with the electronic permittivity and Born charges from finite fields in VASP with r²SCAN, and the bands from VASP, at its own edges.", "ε∞ is 2.23 and ε₀ is 7.35, and 1/ε∞ − 1/ε₀, as a mean over directions, is 0.312. The longitudinal polar modes that screen most lie between 27 and 76 meV.", "Electrons, at the zone-boundary point k = (0.5, 0.5, 0): the conductivity mass is 22, and α uses ⟨√m⟩² = 32. With a mean phonon of 59 meV, α is 27.02 and the length √(ħ/2mω) is 1.4 Å. The polaron is bound by 4750 meV, and its mass is 560000. With the band's anisotropy, the coupling is taken to add to the mass as α = 33.72 would in a round band. By direction and band, the masses run from about 14 to 390 or more, so one mass stands for them only roughly. The polaron's binding and mass count as no value, since so strongly coupled a carrier may well trap itself and hop, which a large polaron's model doesn't describe.", "Holes, at a point near k = (0.1, 0.2, 1): the conductivity mass is 8.2, and α uses ⟨√m⟩² = 9.9, over 2 bands. With a mean phonon of 58 meV, α is 15.46 and the length √(ħ/2mω) is 2.6 Å. The polaron is bound by 1640 meV, and its mass is 19000. With the band's anisotropy, the coupling is taken to add to the mass as α = 19.09 would in a round band. The bands' mixing, which is left out, would make it heavier. By direction and band, the masses run from about 3.7 to 23 or more, so one mass stands for them only roughly. The polaron's binding and mass count as no value, since so strongly coupled a carrier may well trap itself and hop, which a large polaron's model doesn't describe."]}], "notes_on_the_results": {"notes": ["ε∞ is 2.24 and ε₀ is 7.54, and 1/ε∞ − 1/ε₀, as a mean over directions, is 0.314. The longitudinal polar modes that screen most lie between 27 and 75 meV.", "Electrons, at the zone-boundary point k = (0.5, 0.5, 0): the conductivity mass is 22, and α uses ⟨√m⟩² = 31. Summed over the polar modes, α is 27.01, and with a mean phonon of 59 meV the length √(ħ/2mω) is 1.4 Å. The polaron is bound by 4740 meV, and its mass is 550000. With the band's anisotropy, the coupling is taken to add to the polaron's mass as α = 33.64 would in a round band. By direction and band, the masses run from about 14 to 370 or more, so one mass stands for them only roughly. The polaron's binding and mass count as no value, since so strongly coupled a carrier may well trap itself and hop, which a large polaron's model doesn't describe.", "Holes, at a point near k = (0.1, 0.2, 1): the conductivity mass is 8.2, and α uses ⟨√m⟩² = 9.9, over 2 bands. Summed over the polar modes, α is 15.58, and with a mean phonon of 58 meV the length √(ħ/2mω) is 2.6 Å. The polaron is bound by 1660 meV, and its mass is 19000. With the band's anisotropy, the coupling is taken to add to the polaron's mass as α = 19.22 would in a round band. The bands' mixing, which is left out, would make the polaron heavier. By direction and band, the masses run from about 3.7 to 23 or more, so one mass stands for them only roughly. The polaron's binding and mass count as no value, since so strongly coupled a carrier may well trap itself and hop, which a large polaron's model doesn't describe."]}, "run_times": {"this_property": ["Our DFT code, r²SCAN DFPT Γ-point phonons, permittivity and Born charges with their ground state (12 atoms, 75 k-points, further k-points of its own for the field's response): 18 s on 16 vCPUs (AMD EPYC).", "Our DFT code, r²SCAN single point with band energies, 2 runs (12 atoms, 75 k-points): 9 s (bands at 1 k-point) and 23 s (bands at 91 k-points) on 4 vCPUs.", "Our DFT code, r²SCAN single point with band energies (12 atoms, 75 k-points, bands at 197 k-points): 11 s on 16 vCPUs (AMD EPYC).", "Together these used 9.9 vCPU-minutes."]}}